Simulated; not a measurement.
{"formula": "Sr2V0.75Sn0.25O4", "space_group": "I4/mmm", "property": "random alloy", "of": {"alloy": "Sr2V1-xSnxO4", "x": 0.25}, "method": {"name": "r²SCAN+U (U = 1 eV on V) on a special quasirandom cell of 112 atoms, at 0 K and without the entropy of mixing; the gap is HSE06's without spin–orbit coupling, from that cell's highest filled level to its lowest empty one", "program": "The DFT code, and icet 4.0 for the arrangement", "known_error": "In our tests on seven magnetic oxides of Ti or V, HSE06's gap was 0.9 to 2.2 eV wider than the measured one."}, "notes": ["The gap is that of one small arrangement, whose outermost levels may lie on a few atoms, so it can differ in a larger cell.", "In our tests two codes' mixing energies differed by up to 1.3 meV per atom, which here would be 0.05 eV in the interaction parameter.", "HSE06 can hold up the moments of an open d shell, and open a false gap in a compound that is really a metal, or make a real gap far too wide.", "r²SCAN+U can choose the wrong magnetic order for an end member, or give one to a crystal that really has none.", "The cell holds only 4 Sn atoms, so it is a rough stand-in for a random alloy.", "The distances are means over each shared site's 6 nearest atoms.", "The formation energy is relative to fcc Sr (ferromagnetic in r²SCAN, unlike the real metal; the moments lower that metal by about 8 meV per Sr atom), V's fitted energy, grey Sn and O₂'s fitted energy."], "caution": "Some of these results are doubtful; see the notes after them.", "values": {"band_gap_eV": 2.59, "mixing_energy_meV_per_atom": 5.6, "interaction_parameter_eV_per_shared_site": 0.211, "formation_energy_eV_per_atom": -2.933, "net_spin_moment_μB_per_atom": 0.0, "mean_sizes_of_spin_moments_in_atomic_spheres_μB": {"V": 0.78}, "density_g_per_cm3": 5.31, "volume_Å3_per_atom": 13.72, "volume_above_vegards_law_percent": 0.1, "mean_nearest_neighbour_distances_Å": {"V–O": 1.94, "Sn–O": 2.03}}, "structure": {"cell": {"a": 3.942, "c": 12.362}, "sites": [["Sr", "4e", 0, 0, 0.3581], [{"V": 0.75, "Sn": 0.25}, "2a", 0, 0, 0], ["O", "4c", 0, 0.5, 0], ["O", "4e", 0, 0, 0.1571]], "relaxed_in": "r²SCAN+U", "starting_structure": "one between the relaxed Sr2VO4 and Sr2SnO4, both begun in the structure of Sr2VO4, which is a measured one from the Crystallography Open Database"}, "ground_state": {"method": "r²SCAN+U", "program": "dft", "energy_above_hull_meV_per_atom": 20}, "notes_on_the_results": {"notes": ["By a learned potential, Sr2SnO4 would distort in this structure and gain 12 meV per atom. Its energy and volume leave that out, while the alloy's cell was free to distort, so the mixing energy may be too low, and the departure from Vegard's law may be the distortion's.", "Among measured and predicted phases the hull is of Sr3V2O8 (R-3m), SrO (Fm-3m), Sr2SnO4 (P4_2/ncm) and Sn, and lies 14 meV per atom below the end members in this structure, from which the mixing energy is taken.", "The cell's spins were started in the antiferromagnetic order that was found for Sr2VO4, with its ions' orbitals filled as in the end members. No other start was tried, so a lower state may exist, and a real alloy's spins may be disordered. The mixing energy is taken from each end member's own lowest state, which for Sr2SnO4 has no moments.", "A U can give moments to a compound with one d electron that really has none, as it does the metal SrVO₃, and VO₂, whose ions really pair. An end member here has similarly small moments, so the alloy's values may share that doubt.", "The structure is the supercell's average, in Sr2VO4's symmetry, and the atoms lie up to 0.15 Å from its sites. A learned potential took the relaxation's first steps, and DFT finished it."]}, "run_times": {"this_property": ["r²SCAN+U single point, 20 runs: from 5 s (7 atoms, 100 k-points, spin-polarised) to 1.9 min (14 atoms, 256 k-points, spin-polarised) on 4 vCPUs, summing to 7.6 min.", "r²SCAN+U single point (14 atoms, 144 k-points, spin-polarised, light settings): 7 s on 16 vCPUs (AMD EPYC).", "r²SCAN+U single point (14 atoms, 50 k-points, spin-polarised): 3 s on one H100 GPU.", "r²SCAN+U single point (112 atoms, 48 k-points, spin-polarised): 8.2 min on 32 vCPUs (AMD EPYC).", "r²SCAN+U search for the lowest filling of the orbitals, 5 runs (spin-polarised, light settings): from 4 s to 21 min (both of those: 14 atoms, 3×3×3 k-mesh) on 4 vCPUs, summing to 27 min.", "r²SCAN+U relaxation, 2 runs (spin-polarised): 24 s (7 atoms, 243 k-points, 7 steps) and 77 s (14 atoms, 120 k-points, 16 steps) on 4 vCPUs (Intel Xeon).", "r²SCAN+U relaxation, 2 runs (14 atoms, spin-polarised): 4 s (120 k-points, 3 steps) and 4 s (200 k-points, 6 steps) on one H100 GPU.", "r²SCAN+U relaxation, 3 runs (spin-polarised): from 17 s (14 atoms, 200 k-points, 2 steps) to 13 min (112 atoms, 18 k-points, 6 steps) on 16 vCPUs (AMD EPYC), summing to 14 min.", "r²SCAN+U single point (14 atoms, 48 k-points, spin-polarised): 49 s on 4 vCPUs (Intel Xeon Platinum 8375C).", "r²SCAN+U single point with band energies, 3 runs (14 atoms, 200 k-points, spin-polarised): from 22 s (bands at 17 k-points) to 68 s (bands at 128 k-points) on 4 vCPUs (Intel Xeon), summing to 2.1 min.", "r²SCAN+U single point with band energies, 2 runs (112 atoms, 48 k-points, spin-polarised): 15 min (bands at 53 k-points) and 16 min (bands at 60 k-points) on 32 vCPUs (AMD EPYC).", "The learned potential PET-MAD, first guess at the structure, which DFT may not use (7 atoms): 12 s on 4 vCPUs (AMD EPYC).", "r²SCAN single point, 3 runs (7 atoms): from 7 s (100 k-points, spin-polarised) to 9 s (400 k-points) on 4 vCPUs (AMD EPYC), summing to 23 s.", "r²SCAN relaxation, 2 runs (7 atoms): 8 s (75 k-points, 7 steps) and 9 s (100 k-points, 5 steps) on 4 vCPUs (AMD EPYC).", "r²SCAN single point with band energies, 2 runs (7 atoms, 400 k-points): 7 s (bands at 7 k-points) and 12 s (bands at 60 k-points) on 4 vCPUs (AMD EPYC).", "The learned potential PET-OMat, relaxations of the shaken end members, with the choice of their supercell (112 atoms): 57 s on 4 vCPUs (Intel Xeon).", "icet and the learned potential PET-OMat, search for a special quasirandom structure, and its relaxation to start DFT from (112 atoms): 53 s on 4 vCPUs (Intel Xeon).", "HSE06 single point with band energies (112 atoms, 4 k-points, bands at 3 k-points, spin-polarised): 13 min on 32 vCPUs (AMD EPYC).", "Together these used 35 vCPU-hours and 11 s of an H100.", "Its runs, timed or not, include those on its pure end members."]}}